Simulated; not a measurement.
{"formula": "Sn6PTe3S2", "space_group": "C2/m", "property": "relaxed structure and formation energy", "method": {"name": "r²SCAN+rVV10", "program": "our DFT code"}, "notes": ["A learned potential took the relaxation's first steps, and DFT finished it. No distortion of lower symmetry was looked for, except any that an order of spins or orbitals brings, so the crystal may be unstable against one.", "The values with spin–orbit coupling rest on a further run, with no atom moved. All the others leave it out. In our tests on six compounds, our DFT code and VASP differed by 0.01 eV per atom on average in the coupling's effect on the formation energy.", "The hull is built from a list of measured and predicted phases of these elements, in the same method. Most of those were relaxed by a learned potential and then loosely by DFT, which in a few left the potential's cell as it was.", "The states at the Fermi level are averaged over about 0.1 eV.", "A label such as Sn1 counts that element's sites, in the structure's order.", "Our list of phases has no other structure of this formula, so none was compared."], "values": {"formation_energy_eV_per_atom": -0.255, "energy_above_hull_meV_per_atom": 71, "cohesive_energy_eV_per_atom": 3.42, "band_gap_eV": 0.0, "states_at_fermi_level_per_eV_per_atom": 0.29, "unenhanced_sommerfeld_coefficient_mJ_per_K2_per_mol_of_atoms": 0.68, "density_g_per_cm3": 6.1, "volume_Å3_per_atom": 26.98, "magnetic_order": "none", "formation_energy_with_spin_orbit_eV_per_atom": -0.244, "band_gap_with_spin_orbit_eV": 0.0, "states_at_fermi_level_with_spin_orbit_per_eV_per_atom": 0.3, "dimensions_of_bonding": 3, "is_polar": false, "nearest_neighbours_Å": {"Sn–P": 2.82, "Sn–S": 2.88, "Sn–Te": 3.07}, "neighbours": {"Sn1": "1 P at 2.84 Å, 2 S at 2.97 Å and 3 Te (2 at 3.07 and 1 at 3.15 Å) [SnPS₂Te₃ octahedron, angles 86 to 94°]", "Sn2": "1 P at 2.82 Å, 2 S at 2.88 and 2.91 Å and 3 Te (2 at 3.10 and 1 at 3.19 Å) [SnPS₂Te₃ octahedron, angles 85 to 96°]", "P": "6 Sn (4 at 2.82 and 2 at 2.84 Å)", "Te1": "6 Sn (4 at 3.10 and 2 at 3.15 Å)", "Te2": "6 Sn (2 at 3.07, 2 at 3.10 and 2 at 3.19 Å)", "S": "6 Sn (2 at 2.88, 2 at 2.91 and 2 at 2.97 Å)"}, "shortest_distances_of_other_pairs_Å": {"Sn–Sn": 3.87}, "lowest_mixture_of_other_formulas": [{"formula": "SnTe", "space_group": "Fm-3m", "share_of_atoms": 0.5, "formation_energy_eV_per_atom": -0.283, "structure_is_from": "the Materials Project"}, {"formula": "SnS", "space_group": "Pnma", "share_of_atoms": 0.333, "formation_energy_eV_per_atom": -0.522, "structure_is_from": "the Materials Project"}, {"formula": "SnP", "space_group": "P-3", "share_of_atoms": 0.167, "formation_energy_eV_per_atom": -0.064, "structure_is_from": "our own calculations"}], "energy_above_that_mixture_meV_per_atom": 71}, "structure": {"cell": {"a": 7.349, "b": 12.714, "c": 7.345, "beta": 109.33}, "sites": [["Sn", "4i", 0.2486, 0, 0.7744], ["Sn", "8j", 0.2355, 0.1619, 0.2189], ["P", "2a", 0, 0, 0], ["Te", "2d", 0, 0.5, 0.5], ["Te", "4h", 0, 0.1659, 0.5], ["S", "4g", 0, 0.3299, 0]], "relaxed_in": "r²SCAN+rVV10", "before_relaxation": {"source": "a calculated one from the Alexandria database", "space_group": "C2/m", "cell": {"a": 7.419, "b": 12.909, "c": 7.421, "beta": 109.5}, "sites": [["Sn", "4i", 0.2487, 0, 0.7753], ["Sn", "8j", 0.2354, 0.1618, 0.2182], ["P", "2a", 0, 0, 0], ["Te", "2d", 0, 0.5, 0.5], ["Te", "4h", 0, 0.1659, 0.5], ["S", "4g", 0, 0.3307, 0]]}}, "notes_on_the_results": {"notes": ["Through its 1 P, 3 Te and 2 S, each Sn shares edges with 12 Sn, and corners with 6 Sn (Sn–P/S/Te–Sn 176 to 180°).", "The formation energy is relative to grey Sn, black P (measured enthalpies usually start from red P or else from white P, which lies higher), trigonal Te and orthorhombic S₈.", "No moments survive from a start with parallel spins."], "on_the_method": {"known_error": "On compounds with a large volume per atom in our tests, it missed measured formation enthalpies by 0.06 eV per atom and volumes by 1.7% on average. Its competing phases and elements may have used any of our builds. Put on one zero, their energies agreed within 0.13 meV per atom in nine of ten, but about one magnetic run in fifty ended in another state."}}, "run_times": {"relaxation_and_ground_state": ["The learned potential PET-MAD, first guess at the structure, which DFT may not use (12 atoms): 11 s on 4 vCPUs (AMD EPYC).", "Our DFT code, r²SCAN+rVV10 single point (12 atoms, 3×3×3 k-mesh, spin-polarised): 16 s on 4 vCPUs (AMD EPYC).", "Our DFT code, r²SCAN+rVV10 single point, 3 runs (12 atoms): from 8 s (108 k-points, spin-polarised, light settings) to 15 s (288 k-points) on 16 vCPUs (AMD EPYC), summing to 33 s.", "Our DFT code, r²SCAN+rVV10 relaxation, 2 runs (12 atoms): 14 s (5×5×5 k-mesh, 7 steps) and 27 s (288 k-points, 5 steps) on 16 vCPUs (AMD EPYC).", "Our DFT code, r²SCAN+rVV10 single point with band energies (12 atoms, 135 k-points, bands at 241 k-points): 21 s on 16 vCPUs (AMD EPYC).", "Our DFT code, r²SCAN+rVV10 single point with density of states (12 atoms, 63 k-points, 504-point k-mesh for the density of states): 17 s on 16 vCPUs (AMD EPYC).", "Our DFT code, r²SCAN+rVV10+SOC single point with density of states (12 atoms, 63 k-points, 504-point k-mesh for the density of states): 45 s on 16 vCPUs (AMD EPYC).", "Together these used 44 vCPU-minutes."]}}